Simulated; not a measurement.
{"formula": "RaNi3V2O8(OH)2", "space_group": "R-3m", "property": "band gap", "method": {"name": "HSE06, without phonons or spin–orbit coupling, but for the values that name the coupling", "program": "dft", "known_error": "In our tests on 44 magnetic insulators of 3d metals, HSE06 missed the measured gap, mostly an edge of absorption, by 0.7 eV on average, and was usually too wide."}, "notes": ["Whether the gap is direct is judged in the zone of the magnetic cell, which is twice as large as the crystal's primitive cell and folds its bands.", "Excitations within a partly filled d shell can absorb light far below this gap.", "That is with the moments along c, and is only an estimate, since a magnet's band edges may be other states in the two methods.", "The remaining notes are on the crystal's structure and ground state.", "Nearly all the compounds of Ra from which the hull is built are copies of like elements' compounds, so a missing competing phase is likelier than usual.", "r²SCAN+U can choose the wrong magnetic order, or give one to a crystal that really has none."], "structure": {"cell": {"a": 5.882, "c": 21.195}, "sites": [["Ra", "3a", 0, 0, 0], ["Ni", "9d", 0.5, 0, 0.5], ["V", "6c", 0, 0, 0.4167], ["O", "6c", 0, 0, 0.2126], ["O", "6c", 0, 0, 0.3381], ["O", "18h", 0.1625, 0.8375, 0.5578], ["H", "6c", 0, 0, 0.2589]], "relaxed_in": "r²SCAN+U (U = 2.4 eV on Ni and 1 eV on V)", "starting_structure": "a guess, made by putting other elements into another crystal's structure, with its cell estimated from like compounds, by learned potentials and a fit to DFT's volumes"}, "values": {"band_gap_eV": 3.9, "gap_type": "indirect, but nearly direct", "least_direct_gap_eV": 3.92, "band_gap_with_spin_orbit_eV": 3.89, "sizes_of_the_largest_moments_within_atomic_spheres_μB": {"Ni": 1.69}}, "ground_state": {"method": "r²SCAN+U", "program": "dft", "energy_above_hull_meV_per_atom": 0, "band_gap_eV": 2.79, "band_gap_with_spin_orbit_eV": 2.79, "magnetic_order": "antiferromagnetic"}, "notes_on_the_results": {"notes": ["The gap with spin–orbit coupling is HSE06's, less the 0.01 eV that the coupling takes from the gap in r²SCAN+U on this structure.", "The remaining notes are on the crystal's structure and ground state.", "The crystal's relaxation began in space group C2/m with 18 atoms in the primitive cell, and ended within 0.03 Å of the higher symmetry of space group R-3m."]}, "run_times": {"this_property": ["HSE06 single point with band energies (36 atoms, 12 k-points, bands at 3 k-points, spin-polarised): 95 s on 32 vCPUs (AMD EPYC)."]}}